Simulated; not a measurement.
{"formula": "BaCaCdSb2", "space_group": "Cmc2_1", "property": "dielectric response", "method": {"name": "r²SCAN perturbation theory for the field, and r²SCAN+rVV10 finite displacements for the vibrations, at 0 K", "program": "dft", "known_error": "In our tests against measurements, in r²SCAN, electronic permittivities of main-group and closed-shell compounds were typically 4% too high (65 crystals), and static ones under 20 were 4% off (85, mostly measured at room temperature)."}, "notes": ["In our tests on crystals that have gaps under 1.5 eV and no Pb or Bi, the electronic permittivity was up to 40% off.", "The indices and the reflectance, at normal incidence, hold well below the gap and above the vibrations, and the polarisability is by Clausius and Mossotti's relation. A single permittivity is a mean over directions, and the single index and the reflectance follow from the mean electronic permittivity. The principal indices are listed lowest first, and the birefringence is their spread.", "Tensors have x along a and y in the plane of a and b, and a Born tensor is that of the atom at its site's listed position, with a row for each direction of the field. An element's sites are numbered in the structure's order.", "The listed frequencies are harmonic, at Γ and transverse, with each degenerate set given once. Stability away from Γ wasn't calculated.", "The static permittivity is for a cell that keeps its shape, so it leaves out any part from a piezoelectric strain.", "The values leave out spin–orbit coupling.", "The remaining notes are on the crystal's structure and ground state.", "Without spin–orbit coupling, a narrow gap in r²SCAN+rVV10 of a compound of Sb, Te, Hg or Tl can be too wide as well as too narrow.", "With spin–orbit coupling a gap in r²SCAN+rVV10 is usually too narrow, so it needn't be nearer the real one than the gap without."], "caution": "Some of these results are doubtful; see the notes after them.", "values": {"static_permittivity": 17.7, "electronic_permittivity": 10.6, "ionic_permittivity": 7.18, "refractive_index": 3.25, "principal_refractive_indices": [3.195, 3.268, 3.285], "birefringence": 0.09, "reflectance_below_the_gap": 0.28, "electronic_polarisability_Å3_per_formula_unit": 29.8, "static_permittivity_tensor": [[16.4, 0, 0], [0, 18.3, 0], [0, 0, 18.5]], "electronic_permittivity_tensor": [[10.8, 0, 0], [0, 10.7, 0], [0, 0, 10.2]], "born_charges_e": [{"site": "Ba", "mean": 2.74, "tensor": [[2.36, 0, 0], [0, 3.68, 0.15], [0, 0.42, 2.17]]}, {"site": "Ca", "mean": 2.04, "tensor": [[2.45, 0, 0], [0, 1.56, 0.21], [0, 0.09, 2.13]]}, {"site": "Cd", "mean": 1.63, "tensor": [[1.83, 0, 0], [0, 1.39, 0.27], [0, -0.08, 1.67]]}, {"site": "Sb1", "mean": -3.2, "tensor": [[-3.21, 0, 0], [0, -3.51, 0.17], [0, -0.04, -2.89]]}, {"site": "Sb2", "mean": -3.21, "tensor": [[-3.43, 0, 0], [0, -3.12, -0.29], [0, -0.11, -3.09]]}], "infrared_active_frequencies_cm-1": [52, 54, 55, 72, 75, 77, 77, 83, 89, 101, 103, 115, 118, 123, 126, 139, 148, 160, 170, 171, 176, 219], "permittivity_that_each_adds": [0.05, 0.68, 0.09, 0.0, 0.63, 0.11, 0.22, 0.05, 0.07, 0.04, 1.41, 0.07, 0.64, 0.33, 0.08, 0.33, 0.98, 0.5, 0.09, 0.28, 0.54, 0.0], "other_optical_frequencies_cm-1": [53, 74, 106, 146, 156], "highest_polar_longitudinal_frequency_cm-1": 219}, "structure": {"cell": {"a": 4.733, "b": 18.704, "c": 7.415}, "sites": [["Ba", "4a", 0, 0.1978, 0], ["Ca", "4a", 0, 0.0206, 0.3007], ["Cd", "4a", 0, 0.406, 0.132], ["Sb", "4a", 0, 0.1663, 0.5169], ["Sb", "4a", 0, 0.4413, 0.5195]], "relaxed_in": "r²SCAN+rVV10", "starting_structure": "a calculated one from the Open Quantum Materials Database"}, "ground_state": {"method": "r²SCAN+rVV10", "program": "dft", "energy_above_hull_meV_per_atom": 0, "magnetic_order": "none"}, "notes_on_the_results": {"notes": ["The least direct gap is only 0.83 eV in r²SCAN+rVV10, whose gaps are usually too narrow, so the electronic permittivity and the figures that grow with it may be too large. In our tests r²SCAN's ε∞ was 7% above measurement in GaAs, but 29% in Cu₂O, whose band edge has d states.", "Of the 7.18 that the ions add to the mean permittivity, 1.41 comes from the vibration at 103 cm⁻¹ (kinetic energy 63% Ba and 29% Sb), 0.98 from that at 148 cm⁻¹ (56% Sb and 38% Cd) and 0.68 from that at 54 cm⁻¹ (62% Ba, 21% Sb and 15% Cd). The polar vibrations' mean frequency, weighted by what each adds and taken over inverse squares, is 96 cm⁻¹.", "The lowest optical vibration's kinetic energy is 39% Cd, 35% Sb and 22% Ba, and the highest one's 96% Ca."]}, "run_times": {"this_property": ["r²SCAN+rVV10 finite-difference Γ-point phonons with their ground state (10 atoms, 80 k-points): 2.5 min on 16 vCPUs (Intel Xeon).", "r²SCAN DFPT permittivity and Born charges with their ground state (10 atoms, 80 k-points, 270-point k-mesh for the density and further k-points of its own for the field's response): 4.1 min on 16 vCPUs (Intel Xeon).", "Together these used 1.8 vCPU-hours."]}}